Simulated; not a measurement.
{"formula": "TiMnFe2Ir2Al2", "space_group": "C2", "property": "magnetic ground state among collinear orders", "method": {"name": "r²SCAN", "program": "dft", "known_error": "On metals of V to Ni other than oxides and halides in our tests, it told rightly whether a magnet has a net moment or is an antiferromagnet in 82 of 96, made strong magnets' net moments 14% too large on average, and gave moments to 13 of 22 that have no magnetic order. Its competing phases and elements may have used any of our builds. Put on one zero, their energies agreed within 0.13 meV per atom in nine of ten, but about one magnetic run in fifty ended in another state."}, "notes": ["The moments are spins alone, and a site's is that within a sphere whose radius is about 0.4 of its atom's shortest bond.", "The values with spin–orbit coupling rest on a further run, with no atom moved and the spins started along c. All the others leave it out.", "r²SCAN puts the magnetic metals Cr, Fe and Co too low in energy beside many of their compounds, so one that has been made can seem unstable, most of all where that element is among its competing phases.", "Plain r²SCAN's moments in the antiferromagnetic metals that we tested were about right where the measured ones are large, but 1 to 2 μB too high where those are about 2 μB or less. Plain r²SCAN also gives moments, small or large, to many metals that have no magnetic order."], "caution": "Some of these results are doubtful; see the notes after them.", "values": {"magnetic_order": "antiferromagnetic", "kind_of_order_is_decided_in_this_method": true, "net_moment_μB_per_formula_unit": 0.0, "site_moments_μB": {"Mn": [3.42, -3.42], "Fe": [2.2, -2.2], "Ir": [0.05, -0.05]}, "with_spin_orbit": {"sizes_of_spin_moments_μB": {"Mn": 3.41, "Fe": 2.21}}, "without_it_on_the_same_k_points": {"sizes_of_spin_moments_μB": {"Mn": 3.42, "Fe": 2.21}}, "list_of_orders": [{"order": "the ground state's order (spins opposed in half of the Fe–Mn pairs at 2.56 Å, half of the Fe–Fe pairs at 4.13 Å, 3/4 at 4.29 Å and all of the Mn–Mn pairs at 5.84 Å)", "energy_meV_per_magnetic_atom": -42}, {"order": "spins opposed in half of the Fe–Mn pairs at 2.56 Å, half of the Fe–Fe pairs at 4.13 Å, 3/4 at 4.29 Å and none of the Mn–Mn pairs at 5.84 Å", "energy_meV_per_magnetic_atom": -38}, {"order": "spins opposed in all of the Fe–Mn pairs at 2.56 Å, none of the Fe–Fe pairs at 4.13 Å, half at 4.29 Å and all of the Mn–Mn pairs at 5.84 Å", "energy_meV_per_magnetic_atom": -5.4}, {"order": "parallel spins on Mn and Fe with Ti opposed", "energy_meV_per_magnetic_atom": 0}, {"order": "Fe opposed to Mn (spins opposed in all of the Fe–Mn pairs at 2.56 Å, none of the Fe–Fe pairs at 4.13 Å, none at 4.29 Å and none of the Mn–Mn pairs at 5.84 Å)", "energy_meV_per_magnetic_atom": 49}]}, "structure": {"cell": {"a": 5.881, "b": 6.238, "c": 5.838, "beta": 90.57}, "sites": [["Ti", "2a", 0, 0, 0], ["Mn", "2b", 0, 0.4922, 0.5], ["Fe", "4c", 0.245, 0.7441, 0.2595], ["Ir", "4c", 0.2497, 0.7467, 0.7491], ["Al", "2a", 0, 0.4989, 0], ["Al", "2b", 0, 0.997, 0.5]], "relaxed_in": "r²SCAN", "starting_structure": "a calculated one from the Open Quantum Materials Database"}, "ground_state": {"method": "r²SCAN", "program": "dft", "energy_above_hull_meV_per_atom": 67}, "notes_on_the_results": {"notes": ["By their coarse meshes of k-points, the list's energies can be several meV off.", "The crystal's structure is within 0.1 Å of space group C222.", "The crystal's relaxation began in space group P-4m2 with 8 atoms in the primitive cell, and didn't keep that symmetry.", "Spins are opposed in half of the Fe–Mn pairs at 2.56 Å.", "This is the lowest state found from 22 collinear starts. The list's distances and energies, per Mn or Fe atom, are from rougher runs with fewer k-points, on one structure from earlier in the search, far from the final one. With the two compared states relaxed and with the full k-points, this state lies 21 meV per Mn or Fe atom below parallel spins. The list leaves out further states, from −1.6 up."]}}